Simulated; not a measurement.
{"formula": "Pu3F8", "space_group": "Pm-3m", "property": "orbital make-up of the electronic states", "method": {"name": "r²SCAN+U (U = 1 eV on Pu), with Löwdin's projections of the states", "program": "dft", "known_error": "We haven't tested it with a U on an f shell, and without a U another choice of orbitals often changes a share by 10 to 60% of itself, and typically moves a centre by 0.1 eV, or by 0.3 for an early metal's d and 0.7 for a metal's p."}, "notes": ["The DFT code projects the states on free atoms' orbitals, made orthogonal by Löwdin's method, and our own script averages over energy, so counts and shares are approximate.", "A shell's centre is the mean energy of the middle 80% of its filled states, over all its element's atoms, and its marks are the means around their 10% and 90% points. Its count includes its share of the bonds, so a formally empty shell has one too.", "What a shell has below the lowest energy that is counted, as in the 2s bands of N, O and F, is left out, so its count can be short.", "Energies are from the Fermi level, and states are counted down to −12 eV. A shell may have gaps between its marks, so its centre is a mean and needn't be a level. Weight in a distant band can pull a mark far out, and the centre too.", "The U lowers the filled states of the shell that it acts on and raises the empty ones, so these figures depend on its size.", "In reality the 5f states of Pu are much changed by spin–orbit coupling and by correlation, which are left out, so their figures are only a rough guide.", "Densities of states are of both spins, and are converged to about 5%, except beside narrow peaks and in dips. Those at the Fermi level are averaged over about 0.1 eV, so beside a steep edge they take in its tail.", "The rest of the states lies in shells that aren't named, such as most elements' outer s, or in no orbital, as between the atoms. Most metals' empty p shells aren't projected on, so their neighbours' counts and shares take in part of that weight.", "The d shell of Pu is wide enough to take in part of the neighbours' states, so its weight in the filled states and at the Fermi level can be too high.", "The remaining notes are on the crystal's structure and ground state.", "The ground state's moments on plutonium are the spins alone, without the orbital moments that spin–orbit coupling brings. The real moments on plutonium, and their order, may be quite different, and in many such metals they vanish.", "r²SCAN+U can choose the wrong magnetic order, or give one to a crystal that really has none."], "caution": "The crystal's structure or ground state is in some doubt; see the notes after the results.", "values": {"filled_shells": {"Pu 6d": {"electrons_per_atom": 0.8, "centre_eV": -8.24, "lower_mark_eV": -8.7, "upper_mark_eV": -7.3}, "Pu 5f": {"electrons_per_atom": 5.5, "centre_eV": -1.77, "lower_mark_eV": -3.2, "upper_mark_eV": -1.0}, "F 2p": {"electrons_per_atom": 5.5, "centre_eV": -7.6, "lower_mark_eV": -8.6, "upper_mark_eV": -6.8}}, "states_at_the_fermi_level_per_eV_per_atom": 0.75, "mean_states_per_eV_per_atom_in_ranges_from_the_fermi_level": {"−1.5 to 0 eV": 0.39, "−0.3 to 0 eV": 0.32, "0 to 0.3 eV": 0.59, "0 to 1.5 eV": 0.32}, "shares_at_the_fermi_level_percent": {"Pu 5f": 96, "F 2p": 2, "Pu 6d": 1, "the rest": 1}, "states_at_the_fermi_level_per_eV_per_atom_of_its_element": {"Pu 6d": 0.039, "Pu 5f": 2.66, "F 2p": 0.017}}, "structure": {"cell": {"a": 5.739}, "sites": [["Pu", "3c", 0, 0.5, 0.5], ["F", "8g", 0.2638, 0.2638, 0.2638]], "relaxed_in": "r²SCAN+U (U = 1 eV on Pu)", "starting_structure": "a calculated one from the Alexandria database"}, "ground_state": {"method": "r²SCAN+U", "program": "dft", "energy_above_hull_meV_per_atom": 89, "magnetic_order": "ferromagnetic"}, "notes_on_the_results": {"notes": ["Within 1.5 eV of the Fermi level the density of states, per eV and atom and averaged over about 0.1 eV, is highest (1.61) at −1.35 eV. It stays above half of that from −1.53 to −1.18 eV, which reaches beyond those 1.5 eV. Unaveraged, it is under 0.002, as in a gap or a very light band, from about −1.13 to −0.18 eV.", "The remaining notes are on the crystal's structure and ground state.", "The lowest calculated mixture of competing phases rests on the fitted energy of Pu, with which that metal's compounds can be off by 1 eV for each of its atoms. Alloys and other metal-rich compounds of Pu are left out in r²SCAN+U, and one of them might lower the mixture.", "An order of the f orbitals strains the crystal by up to 1.3% and shifts atoms by up to 0.05 Å, which is averaged out in the structure that is given.", "The electrons with a U may settle in several states, and this is the lowest that a search found in this cell. An order of f orbitals can distort a crystal far more here than it really does.", "The crystal comes out as a metal with its U, which suits insulators: a U favours moments, and an order of charges or orbitals that would open a gap can be missed."]}, "run_times": {"this_property": ["r²SCAN+U single point with density of states (11 atoms, 6×6×6 k-mesh, 12×12×12 k-mesh for the density of states, spin-polarised): 78 s on 16 vCPUs (Intel Xeon)."]}}